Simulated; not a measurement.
{"formula": "CaMg8Ag4", "space_group": "I4/mmm", "property": "electric field gradients and quadrupole couplings", "method": {"name": "r²SCAN", "program": "dft", "known_error": "In our tests on 74 crystals, 83 quadrupole couplings of various elements lay typically 10% from the measured ones, and within 25% four times in five, though small ones can be far off."}, "notes": ["The gradients are for atoms at rest. Vzz is the tensor's principal value of largest size. A coupling is the size of eQVzz/h, for the isotope's tabulated quadrupole moment Q (Stone, IAEA, INDC(NDS)-0833, 2021). A site's number counts its element's sites in the structure's order."], "caution": "Some of these results are doubtful; see the notes after them.", "values": {"sites": {"Ca": {"Vzz_1e21_V_per_m2": -0.38, "asymmetry": 0.0, "isotope": "43Ca", "quadrupole_coupling_size_MHz": 0.373, "highest_NQR_line_MHz": 0.08}, "Mg1": {"Vzz_1e21_V_per_m2": -0.77, "asymmetry": 0.9, "Vzz_axis": "at right angles to c", "isotope": "25Mg", "quadrupole_coupling_size_MHz": 3.71, "highest_NQR_line_MHz": 0.995}, "Mg2": {"Vzz_1e21_V_per_m2": -1.18, "asymmetry": 0.71, "Vzz_axis": "at right angles to c", "isotope": "25Mg", "quadrupole_coupling_size_MHz": 5.67, "highest_NQR_line_MHz": 1.57}, "Ag": {"Vzz_1e21_V_per_m2": -4.42, "asymmetry": 0.56}}}, "structure": {"cell": {"a": 9.82, "c": 5.667}, "sites": [["Ca", "2a", 0, 0, 0], ["Mg", "8i", 0.3442, 0, 0], ["Mg", "8j", 0.2824, 0.5, 0], ["Ag", "8f", 0.25, 0.25, 0.25]], "relaxed_in": "r²SCAN", "starting_structure": "a calculated one from the Alexandria database"}, "ground_state": {"method": "r²SCAN", "program": "dft", "energy_above_hull_meV_per_atom": 11, "magnetic_order": "none"}, "notes_on_the_results": {"notes": ["At Ca and Ag, a coarser mesh of k-points may change the gradient by up to a quarter, or by 0.04 × 10²¹ V/m² where it is small.", "Where the asymmetry is near 1, Vzz's sign and axis say little."]}, "run_times": {"this_property": ["r²SCAN single point with electric field gradients (13 atoms, 768 k-points): 7 s on 16 vCPUs (AMD EPYC).", "r²SCAN single point with electric field gradients (13 atoms, 320 k-points): 22 s on 4 vCPUs (AMD EPYC).", "Together these used 3.3 vCPU-minutes."]}}